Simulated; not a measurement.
{"formula": "CsCdSbS3", "space_group": "P2_1/m", "property": "relaxed structure and formation energy", "method": {"name": "r²SCAN+rVV10", "program": "dft"}, "notes": ["A learned potential took the relaxation's first steps, and DFT finished it. No distortion of lower symmetry was looked for, except any that an order of spins or orbitals brings, so the crystal may be unstable against one.", "The values with spin–orbit coupling rest on a further run, with no atom moved. All the others leave it out.", "The hull is built from a list of measured and predicted phases of these elements, in the same method. Most of those were relaxed by a learned potential and then loosely by DFT, which in a few left the potential's cell as it was.", "A label such as S1 counts that element's sites, in the structure's order.", "The formation energy is relative to bcc Cs, hcp Cd, rhombohedral Sb and orthorhombic S₈.", "Our list of phases has no other structure of this formula, so none was compared.", "The gap in r²SCAN+rVV10 is typically 20 to 30% too narrow, by our tests."], "structure": {"cell": {"a": 9.316, "b": 4.107, "c": 10.184, "beta": 106.28}, "sites": [["Cs", "2e", 0.1873, 0.25, 0.2294], ["Cd", "2e", 0.1023, 0.25, 0.6121], ["Sb", "2e", 0.6539, 0.25, 0.1271], ["S", "2e", 0.1522, 0.25, 0.8717], ["S", "2e", 0.5618, 0.25, 0.8783], ["S", "2e", 0.8115, 0.25, 0.4901]], "relaxed_in": "r²SCAN+rVV10", "before_relaxation": {"source": "a calculated one from the Alexandria database", "space_group": "P2_1/m", "cell": {"a": 9.599, "b": 4.163, "c": 10.321, "beta": 105.59}, "sites": [["Cs", "2e", 0.1828, 0.25, 0.2235], ["Cd", "2e", 0.1045, 0.25, 0.608], ["Sb", "2e", 0.6473, 0.25, 0.1286], ["S", "2e", 0.1638, 0.25, 0.8668], ["S", "2e", 0.5652, 0.25, 0.8815], ["S", "2e", 0.818, 0.25, 0.499]]}}, "values": {"formation_energy_eV_per_atom": -0.8, "energy_above_hull_meV_per_atom": 59, "cohesive_energy_eV_per_atom": 3.16, "band_gap_eV": 1.78, "gap_is_direct": false, "least_direct_gap_eV": 1.99, "density_g_per_cm3": 4.11, "volume_Å3_per_atom": 31.17, "magnetic_order": "none", "formation_energy_with_spin_orbit_eV_per_atom": -0.795, "band_gap_with_spin_orbit_eV": 1.73, "least_direct_gap_with_spin_orbit_eV": 1.93, "dimensions_of_bonding": 3, "is_polar": false, "nearest_neighbours_Å": {"Sb–S": 2.44, "Cd–S": 2.53, "Cs–S": 3.51}, "neighbours": {"Cs": "7 S at 3.51 to 3.67 Å", "Cd": "4 S (2 at 2.53, 1 at 2.55 and 1 at 2.64 Å) [CdS₄ tetrahedron, angles 102 to 116°]", "Sb": "5 S (1 at 2.44, 2 at 2.73 and 2 at 2.86 Å) [SbS₅ square pyramid]", "S1": "1 Cd at 2.55 Å, 2 Sb at 2.73 Å and 3 Cs (1 at 3.56 and 2 at 3.67 Å)", "S2": "3 Sb (1 at 2.44 and 2 at 2.86 Å) and 2 Cs at 3.51 Å", "S3": "3 Cd (2 at 2.53 and 1 at 2.64 Å) and 2 Cs at 3.52 Å"}, "shortest_distances_of_other_pairs_Å": {"Cd–Cd": 3.26, "Cd–Sb": 3.61, "Sb–Sb": 3.87}, "lowest_mixture_of_other_formulas": [{"formula": "CsSbS2", "space_group": "P-1", "share_of_atoms": 0.667, "formation_energy_eV_per_atom": -0.896, "structure_is_by_analogy": true}, {"formula": "CdS", "space_group": "P6_3mc", "share_of_atoms": 0.333, "formation_energy_eV_per_atom": -0.786, "structure_is_from": "the Materials Project"}], "energy_above_that_mixture_meV_per_atom": 59}, "notes_on_the_results": {"notes": ["Through its 4 S, Cd shares edges with 2 Cd, and corners with 2 Cd (Cd–S–Cd 108°) and 2 Sb. Through its 5 S, Sb shares edges with 4 Sb, and corners with 2 Cd. That count leaves out Cs.", "The strongest bonds, judged by their lengths, form a three-dimensional network, which would be layers without the Sb–S bonds of 2.86 Å or more.", "The CsSbS₂ in the mixture lies 4 meV per atom below a measured form, which is in space group P2_1/c (COD 1530125).", "No moments survive from a start with parallel spins.", "The band gap is indirect, from a point near k = (0.44, 0.32, −0.49) to the zone-boundary point k = (0.5, 0, −0.5). The least direct gap lies at the zone-boundary point k = (0.5, 0, −0.5). Here k is in the reciprocal axes of the conventional cell."], "on_the_method": {"known_error": "On compounds with a large volume per atom in our tests, it missed measured formation enthalpies by 0.06 eV per atom and volumes by 1.7% on average. Its competing phases and elements may have used any of our builds. Put on one zero, their energies agreed within 0.13 meV per atom in nine of ten, but about one magnetic run in fifty ended in another state."}}, "run_times": {"relaxation_and_ground_state": ["The learned potential PET-MAD, first guess at the structure, which DFT may not use (12 atoms): 11 s on 4 vCPUs (AMD EPYC).", "r²SCAN+rVV10 single point, 2 runs (12 atoms): 10 s (18 k-points) and 35 s (24 k-points, spin-polarised) on 4 vCPUs (Intel Xeon).", "r²SCAN+rVV10 single point (12 atoms, 100 k-points): 12 s on 16 vCPUs (Intel Xeon).", "r²SCAN+rVV10 relaxation (12 atoms, 24 k-points, 9 steps): 20 s on 16 vCPUs (Intel Xeon).", "r²SCAN+rVV10 single point with band energies, 3 runs (12 atoms, 24 k-points): from 11 s (bands at 26 k-points) to 15 s (bands at 86 k-points) on 16 vCPUs (Intel Xeon), summing to 39 s.", "r²SCAN+rVV10+SOC single point with band energies (12 atoms, 18 k-points, bands at 15 k-points): 16 s on 16 vCPUs (Intel Xeon).", "Together these used 27 vCPU-minutes."]}}